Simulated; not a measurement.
{"formula": "Sr2Zn2AsP2", "space_group": "C2/m", "property": "band gap", "method": {"name": "HSE06, without phonons or spin–orbit coupling, but for the values that name the coupling", "program": "dft", "known_error": "In our tests on 27 semiconductors to which it gave under 1 eV, HSE06 missed the measured gap by 0.2 eV on average."}, "notes": ["HSE06's band edges were sought on its k-mesh, at points where the ground state's bands lie at or near their edges, and where its own levels pointed to a narrower gap. So a place that symmetry doesn't fix is usually taken from those bands, and is only rough.", "Coordinates of k are in the reciprocal axes of the conventional cell."], "values": {"band_gap_eV": 0.64, "gap_type": "indirect", "valence_top_at": "zone-boundary point k = (1, 0, 0)", "conduction_bottom_at": "near k = (0.55, 0, −0.02)", "least_direct_gap_eV": 0.7, "least_direct_gap_at": "near k = (0.6, 0, 0.05)", "band_gap_with_spin_orbit_eV": 0.63}, "structure": {"cell": {"a": 15.97, "b": 4.178, "c": 11.759, "beta": 126.03}, "sites": [["Sr", "4i", 0.1114, 0, 0.4521], ["Sr", "4i", 0.2346, 0, 0.8399], ["Zn", "4i", 0.0891, 0, 0.1488], ["Zn", "4i", 0.4629, 0, 0.1802], ["As", "4i", 0.4256, 0, 0.3737], ["P", "4i", 0.107, 0, 0.9571], ["P", "4i", 0.3525, 0, 0.7114]], "relaxed_in": "r²SCAN", "starting_structure": "a calculated one, made by putting other elements into a structure from the Materials Project or the Crystallography Open Database and relaxing it with the learned potential PET-OMat"}, "ground_state": {"method": "r²SCAN", "program": "dft", "energy_above_hull_meV_per_atom": 13, "band_gap_eV": 0.31, "magnetic_order": "none"}, "notes_on_the_results": {"notes": ["At their nearest, the two edges' k-points lie 0.23 Å⁻¹ apart.", "The gap with spin–orbit coupling is HSE06's, less the 0.01 eV that the coupling takes from the gap in r²SCAN on this structure."]}, "run_times": {"this_property": ["HSE06 single point with band energies (14 atoms, 54 k-points, bands at 6 k-points): 32 s on 16 vCPUs (AMD EPYC).", "r²SCAN+SOC single point with band energies (14 atoms, 54 k-points, with a search for the band edges over many further k-points): 19 s on 16 vCPUs (AMD EPYC).", "Together these used 14 vCPU-minutes.", "Of these, the runs added for a study of the band edges with spin–orbit coupling (methods run: r²SCAN+SOC) used 5.1 vCPU-minutes.", "A calculation may also rest on runs that weren't added for it."]}}